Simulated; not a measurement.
{"formula": "Fe3Te2Se", "space_group": "Cmm2", "property": "relaxed structure and formation energy", "method": {"name": "r²SCAN+rVV10", "program": "dft", "known_error": "On layered crystals in our tests, it missed measured formation enthalpies by 0.08 eV per atom and volumes by 1.9% on average. Its competing phases and elements may have used any of our builds. Put on one zero, their energies agreed within 0.13 meV per atom in nine of ten, but about one magnetic run in fifty ended in another state."}, "notes": ["The values with spin–orbit coupling rest on a further run, with no atom moved and the spins started along c. All the others leave it out.", "The hull is built from a list of measured and predicted phases of these elements, in the same method. Most of those were relaxed by a learned potential and then loosely by DFT, which in a few left the potential's cell as it was.", "In our tests the cohesive energies of 22 transition metals missed by 0.4 eV per atom on average, and a compound carries its elements' errors in proportion.", "A label such as Fe1 counts that element's sites, in the structure's order.", "Its gap is called direct or indirect in the zone of the magnetic cell, which is twice as large as the crystal's primitive cell and folds its bands.", "In square sheets of Fe in tetrahedra, r²SCAN gives moments that are too large, and often a gap. Real crystals with such sheets are mostly metals, with smaller moments or, as in FeSe and LiFeAs, no magnetic order.", "r²SCAN+rVV10 can choose the wrong magnetic order, or give one to a crystal that really has none."], "caution": "Some of these results are doubtful; see the notes after them.", "structure": {"cell": {"a": 5.462, "b": 5.805, "c": 17.934}, "sites": [["Fe", "4c", 0.25, 0.25, 0], ["Fe", "4c", 0.25, 0.25, 0.3255], ["Fe", "4c", 0.25, 0.25, 0.651], ["Te", "2a", 0, 0, 0.2318], ["Te", "2a", 0, 0, 0.5575], ["Te", "2a", 0, 0, 0.9062], ["Te", "2b", 0, 0.5, 0.7448], ["Se", "2b", 0, 0.5, 0.0777], ["Se", "2b", 0, 0.5, 0.4032]], "relaxed_in": "r²SCAN+rVV10", "before_relaxation": {"source": "a calculated one from the Materials Project", "space_group": "P4mm", "cell": {"a": 3.619, "c": 18.844}, "sites": [["Fe", "2c", 0.5, 0, 0], ["Fe", "2c", 0.5, 0, 0.3298], ["Fe", "2c", 0.5, 0, 0.6628], ["Te", "1a", 0, 0, 0.0973], ["Te", "1a", 0, 0, 0.4272], ["Te", "1a", 0, 0, 0.7599], ["Te", "1b", 0.5, 0.5, 0.9028], ["Se", "1b", 0.5, 0.5, 0.2456], ["Se", "1b", 0.5, 0.5, 0.5786]]}}, "values": {"formation_energy_eV_per_atom": -0.195, "energy_above_hull_meV_per_atom": 1, "cohesive_energy_eV_per_atom": 3.94, "band_gap_eV": 0.39, "gap_is_direct": true, "least_direct_gap_eV": 0.39, "density_g_per_cm3": 5.86, "volume_Å3_per_atom": 23.69, "magnetic_order": "antiferromagnetic", "kind_of_order_is_decided_in_this_method": true, "net_moment_μB_per_formula_unit": 0.0, "formation_energy_with_spin_orbit_eV_per_atom": -0.188, "band_gap_with_spin_orbit_eV": 0.39, "dimensions_of_bonding": 2, "is_polar": true, "nearest_neighbours_Å": {"Fe–Se": 2.43, "Fe–Te": 2.6}, "neighbours": {"Fe1 and Fe2": "2 Se at 2.43 Å, 2 Te at 2.61 Å and 4 Fe at 2.73 to 2.90 Å [FeSe₂Te₂ tetrahedron, angles 100 to 114°]", "Fe3": "4 Te (2 at 2.60 and 2 at 2.61 Å) and 4 Fe (2 at 2.73 and 2 at 2.90 Å) [FeTe₄ tetrahedron, angles 100 to 117°]", "Te1, Te2, Te3 and Te4": "4 Fe at 2.60 to 2.61 Å", "Se1 and Se2": "4 Fe at 2.43 Å"}, "lowest_mixture_of_other_formulas": [{"formula": "FeTe", "space_group": "Cmme", "share_of_atoms": 0.667, "formation_energy_eV_per_atom": -0.103, "structure_is_from": "the Materials Project"}, {"formula": "FeSe", "space_group": "P4/nmm", "share_of_atoms": 0.333, "formation_energy_eV_per_atom": -0.382, "structure_is_from": "the Materials Project"}], "energy_above_that_mixture_meV_per_atom": 1}, "notes_on_the_results": {"notes": ["DFT reaches this structure both by itself and after a learned potential has taken the relaxation's first steps. No distortion of lower symmetry was looked for, except any that an order of spins or orbitals brings, so the crystal may be unstable against one.", "The crystal's relaxation began in space group P4mm with 12 atoms in the primitive cell, and didn't keep that symmetry.", "Through their 2 Te and 2 Se, Fe1 and Fe2 each share edges with 4 Fe, and corners with 4 Fe (Fe–Te/Se–Fe 100 to 110°). Through its 4 Te, Fe3 shares edges with 4 Fe, and corners with 4 Fe (Fe–Te–Fe 100°).", "The strongest bonds, judged by their lengths, form layers, and the shortest contact between those is Te–Se at 3.88 Å.", "The formation energy is relative to ferromagnetic bcc Fe, trigonal Te and trigonal Se.", "No other structure of this formula was found to lie lower.", "Spin–orbit coupling changes the gap by at most a third, and on average narrows the direct gaps by under a third of the least one, so the bands are taken not to be inverted by it. Its band edges weren't searched for again with spin–orbit coupling, so its gap with that may be too wide."]}, "run_times": {"relaxation_and_ground_state": ["The learned potential PET-OMat, first guess at the structure, which DFT may not use (12 atoms): 13 s on 4 vCPUs (Intel Xeon).", "r²SCAN+rVV10 single point, 11 runs (12 atoms): from 21 s (128 k-points, light settings) to 70 s (128 k-points, spin-polarised, light settings) on 4 vCPUs (Intel Xeon), summing to 8.4 min.", "r²SCAN+rVV10 single point, 37 runs (spin-polarised, light settings): from 12 s (12 atoms, 128 k-points) to 47 s (24 atoms, 98 k-points) on 16 vCPUs (Intel Xeon), summing to 15 min.", "r²SCAN+rVV10 relaxation, 24 runs: from 19 s (24 atoms, 32 k-points, spin-polarised, 2 steps) to 4.7 min (24 atoms, 96 k-points, spin-polarised, 11 steps) on 16 vCPUs (Intel Xeon), summing to 38 min.", "r²SCAN+rVV10 single point, 5 runs (12 atoms, spin-polarised): from 77 s (32 k-points) to 3.0 min (128 k-points, light settings) on 4 vCPUs (Intel Xeon), summing to 11 min.", "r²SCAN+rVV10 single point, 5 runs (spin-polarised): from 51 s (12 atoms, 162 k-points, light settings) to 3.6 min (24 atoms, 81 k-points, light settings) on 16 vCPUs (Intel Xeon), summing to 10 min.", "r²SCAN+rVV10 single point (24 atoms, 81 k-points, spin-polarised, light settings): 7.7 min on 32 vCPUs (Intel Xeon).", "r²SCAN+rVV10 single point with band energies, 3 runs (24 atoms, spin-polarised): from 30 s (25 k-points, bands at 9 k-points) to 80 s (96 k-points, bands at 54 k-points) on 16 vCPUs (Intel Xeon), summing to 2.7 min.", "r²SCAN+rVV10+SOC single point with band energies (24 atoms, 25 k-points, bands at 9 k-points): 1.7 min on 16 vCPUs (Intel Xeon).", "Together these used 23 vCPU-hours."]}}